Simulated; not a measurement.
{"series": "Core levels after adsorption of compounds of Ta on bare CoSi₂(111), ending in a Si–Co–Si trilayer", "what_changes": "the ligands", "about": "These values are gathered from the members' own records, and the series may have further members that aren't given here. A pair of members is compared in the methods that have both. The methods disagree on it if two put it in opposite orders, each by more than any stated margin, and it's otherwise too close to tell if one is within that margin. Signs are counted likewise. A percentage is null where the mean size is within the margin. Agreement between methods doesn't show that they're right.", "quantities": [{"quantity": "Ta 4f7/2 binding energy from the Fermi level, in eV", "methods_and_checks": ["Plane-wave PAW DFT in VASP 6.6.1, as the difference of total energies with and without a core hole, corrected on a surface for the hole's periodic images. Each functional takes the same structure, which r²SCAN+rVV10 in our DFT code relaxed, mostly from a learned potential's proposal. Each element's binding energies are tied to one measured line, so the functionals' agreement on their size shows little, and it's their changes between members that test them. The runs have a frozen core, and on our test molecules r²SCAN's 2p shifts of Al, Si, P and S were on average 6 to 7% larger than all-electron PySCF's, by up to 0.6 eV, and some metals' were off by as large a share or more. A small shift whose initial- and final-state parts nearly cancel can be off by a larger one. A member with unlike atoms of an element gives the sort that its note names. Unless the quantity names an element, that atom can be of another element from one member to the next, as the one that binds comes first. Outside metals each face has its own zero, its vacuum level, so a change of binding energy between faces includes that of their potentials, and spectra wouldn't show it as it stands. Members can differ in their site and coverage, and their own records have the known errors."], "members": [{"member": "TaF5", "note": "4f7/2 of Ta in TaF5, bonded to 5 F, and to Co and Si of the surface; its own record has a doubt; its sort is unchecked against measurements", "r²SCAN": 25.6, "RPBE": 25.32, "PBEsol": 25.23}, {"member": "TaCl5", "note": "4f7/2 of Ta in TaCl5, bonded to 5 Cl, and to Co and 3 Si of the surface; its sort is unchecked against measurements", "r²SCAN": 24.78, "RPBE": 24.49, "PBEsol": 24.41}, {"member": "Ta(NMe2)5", "note": "4f7/2 of Ta in Ta(NMe2)5, bonded to 5 N; its sort is unchecked against measurements", "r²SCAN": 24.89, "RPBE": 24.6, "PBEsol": 24.45}], "agreement": {"margin": 0.1, "all methods": {"on_each_member's_sign": {"agree": 3, "disagree": 0}, "on_each_pair's_order": {"agree": 2, "disagree": 0, "too_close_to_tell": 1}}, "RPBE against r²SCAN": {"on_each_member's_sign": {"agree": 3, "disagree": 0}, "on_each_pair's_order": {"agree": 3, "disagree": 0}, "mean_difference": -0.287, "mean_absolute_difference_as_percent_of_the_mean_size": 1.1, "mean_absolute_difference_in_changes_between_members_as_percent_of_their_mean_size": 1.2}, "PBEsol against r²SCAN": {"on_each_member's_sign": {"agree": 3, "disagree": 0}, "on_each_pair's_order": {"agree": 2, "disagree": 0, "too_close_to_tell": 1}, "mean_difference": -0.393, "mean_absolute_difference_as_percent_of_the_mean_size": 1.6, "mean_absolute_difference_in_changes_between_members_as_percent_of_their_mean_size": 8.5}}}, {"quantity": "shift of the named atom's line from the free molecule's, in eV", "methods_and_checks": ["Plane-wave PAW DFT in VASP 6.6.1, as the difference of total energies with and without a core hole, corrected on a surface for the hole's periodic images. Each functional takes the same structure, which r²SCAN+rVV10 in our DFT code relaxed, mostly from a learned potential's proposal. Each element's binding energies are tied to one measured line, so the functionals' agreement on their size shows little, and it's their changes between members that test them. The runs have a frozen core, and on our test molecules r²SCAN's 2p shifts of Al, Si, P and S were on average 6 to 7% larger than all-electron PySCF's, by up to 0.6 eV, and some metals' were off by as large a share or more. A small shift whose initial- and final-state parts nearly cancel can be off by a larger one. A member with unlike atoms of an element gives the sort that its note names. Unless the quantity names an element, that atom can be of another element from one member to the next, as the one that binds comes first. Outside metals each face has its own zero, its vacuum level, so a change of binding energy between faces includes that of their potentials, and spectra wouldn't show it as it stands. Members can differ in their site and coverage, and their own records have the known errors."], "members": [{"member": "TaF5", "note": "4f7/2 of Ta in TaF5, bonded to 5 F, and to Co and Si of the surface; counted from free TaF5's Ta bonded to 5 F; its own record has a doubt; its sort is unchecked against measurements", "r²SCAN": -5.09, "RPBE": -4.95, "PBEsol": -4.9}, {"member": "TaCl5", "note": "4f7/2 of Ta in TaCl5, bonded to 5 Cl, and to Co and 3 Si of the surface; counted from free TaCl5's Ta bonded to 5 Cl; its sort is unchecked against measurements", "r²SCAN": -3.77, "RPBE": -3.75, "PBEsol": -3.64}, {"member": "Ta(NMe2)5", "note": "4f7/2 of Ta in Ta(NMe2)5, bonded to 5 N; counted from free Ta(NMe2)5's Ta bonded to 5 N; its sort is unchecked against measurements", "r²SCAN": 0.81, "RPBE": 0.65, "PBEsol": 0.76}], "agreement": {"margin": 0.1, "all methods": {"on_each_member's_sign": {"agree": 3, "disagree": 0}, "on_each_pair's_order": {"agree": 3, "disagree": 0}}, "RPBE against r²SCAN": {"on_each_member's_sign": {"agree": 3, "disagree": 0}, "on_each_pair's_order": {"agree": 3, "disagree": 0}, "mean_difference": 0.0, "mean_absolute_difference_as_percent_of_the_mean_size": 3.3, "mean_absolute_difference_in_changes_between_members_as_percent_of_their_mean_size": 5.1}, "PBEsol against r²SCAN": {"on_each_member's_sign": {"agree": 3, "disagree": 0}, "on_each_pair's_order": {"agree": 3, "disagree": 0}, "mean_difference": 0.09, "mean_absolute_difference_as_percent_of_the_mean_size": 3.8, "mean_absolute_difference_in_changes_between_members_as_percent_of_their_mean_size": 4.1}}}, {"quantity": "shift from the substrate's own line, of a surface atom that the species has changed, in eV", "methods_and_checks": ["Plane-wave PAW DFT in VASP 6.6.1, as the difference of total energies with and without a core hole, corrected on a surface for the hole's periodic images. Each functional takes the same structure, which r²SCAN+rVV10 in our DFT code relaxed, mostly from a learned potential's proposal. Each element's binding energies are tied to one measured line, so the functionals' agreement on their size shows little, and it's their changes between members that test them. The runs have a frozen core, and on our test molecules r²SCAN's 2p shifts of Al, Si, P and S were on average 6 to 7% larger than all-electron PySCF's, by up to 0.6 eV, and some metals' were off by as large a share or more. A small shift whose initial- and final-state parts nearly cancel can be off by a larger one. A member with unlike atoms of an element gives the sort that its note names. Unless the quantity names an element, that atom can be of another element from one member to the next, as the one that binds comes first. Outside metals each face has its own zero, its vacuum level, so a change of binding energy between faces includes that of their potentials, and spectra wouldn't show it as it stands. Members can differ in their site and coverage, and their own records have the known errors."], "members": [{"member": "TaF5", "note": "2p3/2 of surface Co bonded to 7 Si, and to Ta of the species; its own record has a doubt; its sort is unchecked against measurements", "r²SCAN": 0.39, "RPBE": 0.35, "PBEsol": 0.34}, {"member": "TaCl5", "note": "2p3/2 of surface Si bonded to 3 Co and 3 Si, and to Cl and Ta of the species; its sort is unchecked against measurements", "r²SCAN": 0.23, "RPBE": 0.19, "PBEsol": 0.19}, {"member": "Ta(NMe2)5", "note": "2p3/2 of surface Si bonded to 3 Co, and to N of the species; its sort is unchecked against measurements", "r²SCAN": -0.08, "RPBE": -0.08, "PBEsol": -0.06}], "agreement": {"margin": 0.1, "all methods": {"on_each_member's_sign": {"agree": 2, "disagree": 0, "too_close_to_tell": 1}, "on_each_pair's_order": {"agree": 3, "disagree": 0}}, "RPBE against r²SCAN": {"on_each_member's_sign": {"agree": 2, "disagree": 0, "too_close_to_tell": 1}, "on_each_pair's_order": {"agree": 3, "disagree": 0}, "mean_difference": -0.0267, "mean_absolute_difference_as_percent_of_the_mean_size": 11.4, "mean_absolute_difference_in_changes_between_members_as_percent_of_their_mean_size": 8.5}, "PBEsol against r²SCAN": {"on_each_member's_sign": {"agree": 2, "disagree": 0, "too_close_to_tell": 1}, "on_each_pair's_order": {"agree": 3, "disagree": 0}, "mean_difference": -0.0233, "mean_absolute_difference_as_percent_of_the_mean_size": 15.7, "mean_absolute_difference_in_changes_between_members_as_percent_of_their_mean_size": 14.9}}}]}